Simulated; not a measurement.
{"formula": "Rb4Ca3Cl10", "space_group": "I4/mmm", "property": "refractive index and optical absorption", "method": {"name": "r²SCAN+rVV10 by independent particles, moved to HSE06's gap, without excitons, local fields, phonons or spin–orbit coupling", "program": "dft", "known_error": "In our tests on 54 crystals with direct gaps over 1.2 eV, it missed the refractive index measured below the gap by 3% on average, while Abbe numbers were about a quarter too high, and absorption near the edge was often only half the measured."}, "notes": ["The onsets rest on HSE06's gap, which is too narrow in such halides, and leave out excitons, which lower a real edge and so take back part of that error. In our tests on five, that gap lay from 1.5 eV under the measured edge of absorption to 0.3 above it.", "The remaining notes are on the crystal's structure and ground state.", "The gap of a halide in r²SCAN+rVV10 is typically 25 to 35% too narrow, by our tests."], "values": {"refractive_index_at_long_wavelengths": 1.61, "electronic_permittivity": 2.58, "refractive_index_at_589_nm": 1.63, "birefringence_at_long_wavelengths": 0.003, "birefringence_at_589_nm": 0.003, "abbe_number": 47, "onset_of_direct_absorption_at_1_per_μm_eV": 6.56, "onset_above_band_gap_eV": 0.22, "onset_of_direct_absorption_at_10_per_μm_eV": 7.26, "direct_absorption_at_589_nm_per_μm": 0, "efficiency_of_an_ideal_solar_cell_0.5_μm_thick_by_direct_absorption_percent": 0.0}, "structure": {"cell": {"a": 5.316, "c": 37.478}, "sites": [["Rb", "4e", 0, 0, 0.2992], ["Rb", "4e", 0, 0, 0.4307], ["Ca", "2a", 0, 0, 0], ["Ca", "4e", 0, 0, 0.1432], ["Cl", "4c", 0, 0.5, 0], ["Cl", "4e", 0, 0, 0.0712], ["Cl", "4e", 0, 0, 0.2142], ["Cl", "8g", 0, 0.5, 0.1398]], "relaxed_in": "r²SCAN+rVV10", "starting_structure": "a calculated one from the Alexandria database"}, "ground_state": {"method": "r²SCAN+rVV10", "program": "dft", "energy_above_hull_meV_per_atom": 21, "magnetic_order": "none"}, "notes_on_the_results": {"notes": ["Every transition is moved up by 0.72 eV, which makes the least direct gap 6.53 eV, as in HSE06. The band gap in HSE06 is 6.34 eV, and without phonons nothing is absorbed between the two.", "The transition across r²SCAN+rVV10's least direct gap, at Γ, is allowed: its Kane energy 2|p|²/m is 3.13 eV, as a mean over polarisations (4.7 across c and 0.00 along c). That is summed over the 2 transitions within about 0.03 eV of the lowest. Another strong transition lies only 0.06 eV higher, and isn't counted.", "The polarisations' onsets lie close together: their spread, from where one reaches 1 per μm to where all do, is 0.05 eV.", "Up to 14 eV, the mean ε₂, smoothed by 0.1 eV, has peaks of 3.3 at 8.4 eV, 3.3 at 9.4 eV and 3.6 at 10.4 eV."]}, "run_times": {"this_property": ["HSE06 single point with band energies (17 atoms, 25 k-points, bands at 4 k-points): 21 s on 16 vCPUs (AMD EPYC).", "r²SCAN+rVV10 single point with independent-particle optics (17 atoms, 49 k-points, 183 bands, k·p interpolation between the k-points): 1.8 min on 4 vCPUs (AMD EPYC).", "r²SCAN+rVV10 single point with independent-particle optics (17 atoms, 49 k-points, 1 k-point for the optics, 72 empty bands): 50 s on 4 vCPUs (AMD EPYC).", "Together these used 16 vCPU-minutes."]}}